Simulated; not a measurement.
{"formula": "Ti6Mn5Ga", "space_group": "Immm", "property": "magnetocrystalline anisotropy and orbital moments", "method": {"name": "r²SCAN with spin–orbit coupling, by second variation with a local stand-in for r²SCAN's exchange–correlation kernel in the spins' response", "program": "dft", "known_error": "On 20 ferromagnetic metals in our tests, given their measured structures and orders, it had the measured easy direction for 15 and the anisotropy constant within a factor of two for 10, but another order can reverse its sign."}, "notes": ["Orbital moments are means over a site's atoms, within atomic spheres, in second variation, and positive where parallel to the atom's spin.", "The finest k-mesh has 1,944 points, with 103 empty bands and a smearing of 0.1 eV.", "The anisotropy is for 0 K, and includes the dipolar energy. We haven't tested the orbital moments against measurements.", "An element's sites are numbered as they come in the structure.", "The remaining notes are on the crystal's structure and ground state.", "r²SCAN can give a metal moments that are too large, or that the real one lacks, and can choose the wrong order."], "caution": "Some of these results are doubtful; see the notes after them.", "structure": {"cell": {"a": 4.374, "b": 6.143, "c": 13.014}, "sites": [["Ti", "4g", 0, 0.2406, 0], ["Ti", "8l", 0, 0.2553, 0.3293], ["Mn", "2b", 0, 0.5, 0.5], ["Mn", "4i", 0, 0, 0.166], ["Mn", "4j", 0.5, 0, 0.3324], ["Ga", "2c", 0.5, 0.5, 0]], "relaxed_in": "r²SCAN", "starting_structure": "a calculated one from the Alexandria database"}, "values": {"anisotropy_constant_MJ_per_m3": 0.007, "anisotropy_energy_meV_per_magnetic_atom": 0.0015, "easy_axis": "a", "hard_axis": "b", "direction_is_clear_of_the_k_point_error": false, "spin_magnetisation_T": 0.34, "orbital_moments_μB": {"spins along a": {"Ti1": -0.01, "Ti2": -0.009, "Mn1": 0.006, "Mn2": 0.004, "Mn3": 0.005}, "spins along c": {"Ti1": -0.011, "Ti2": -0.009, "Mn1": 0.006, "Mn2": 0.003, "Mn3": 0.004}}}, "ground_state": {"method": "r²SCAN", "program": "dft", "energy_above_hull_meV_per_atom": 26, "magnetic_order": "ferrimagnetic"}, "notes_on_the_results": {"notes": ["Spin–orbit coupling is added to the collinear state by second variation. In r²SCAN the spin moments within atomic spheres are Ti1 −0.87, Ti2 −0.87, Mn1 2.50, Mn2 2.57, Mn3 2.44, Ga −0.05 μB. The magnetic atoms are taken to be those of Mn1, Mn2 and Mn3.", "The easiest direction comes out as a. Spins along c cost 0.0015 meV per magnetic atom more, and along b, the hardest, 0.0081. The barrier between the first two is K = 0.0070 MJ/m³, to within about 0.0052 from the k-points and their smearing. K is too near its error, so which direction is easier isn't settled.", "In meV per magnetic atom, the energy along c less that along a is made of −0.0023 from spin–orbit coupling in second variation and +0.0038 from the dipolar fields of every atom's moment (without a sample's shape). Half the change in each element's spin–orbit energy is Ti −0.0013, Mn −0.0006, Ga −0.0004. That splits what two elements cause together equally between them, and would add up to the first part if second order were exact.", "The anisotropy field 2|K|/M would be 0.051 T and the hardness 0.27, but no field, magnetic hardness or energy product is given as a value, since K's sign isn't settled."]}, "run_times": {"this_property": ["r²SCAN single point with force-theorem magnetic anisotropy, 2 runs (12 atoms, 243 k-points, spin-polarised): 50 s and 2.0 min (1,944-point k-mesh for the non-self-consistent bands) on 16 vCPUs (AMD EPYC).", "pymatgen, Ewald sums of magnetic dipoles: 1 s on 4 vCPUs (Intel Xeon).", "Together these used 45 vCPU-minutes."]}}